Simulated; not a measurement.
{"formula": "GeSiON2", "space_group": "P2_1", "property": "Bader charges", "method": {"name": "r²SCAN, with Bader's analysis of the density", "program": "our DFT code", "known_error": "In our tests on over 100 crystals, our DFT code's and VASP's mean charges of an element differed by 0.01 e in the median, and by about 0.3 e at most, in perchlorates, where our DFT code's match a calculation with all the electrons."}, "notes": ["Sites are numbered by element in the order of the structure's list, and are given only where an element's atoms differ by 0.05 e or more.", "A Bader charge is not an oxidation state: in a salt it's usually smaller, and in an alloy it also counts how the atoms share the space.", "Our own script averages the atoms' charges, and gives any maximum of the density on a bond between two like atoms of a non-metal or metalloid to those atoms.", "The remaining notes are on the crystal's structure and ground state.", "The gap in r²SCAN is typically 20 to 30% too narrow, by our tests."], "structure": {"cell": {"a": 5.355, "b": 4.981, "c": 5.374, "beta": 116.65}, "sites": [["Ge", "2a", 0.0245, 0, 0.177], ["Si", "2a", 0.3326, 0.4985, 0.4774], ["O", "2a", 0.2353, 0.4326, 0.7171], ["N", "2a", 0.0929, 0.3566, 0.1696], ["N", "2a", 0.3498, 0.8371, 0.4203]], "relaxed_in": "r²SCAN", "starting_structure": "a calculated one from the Materials Project"}, "values": {"mean_charges_e": {"Ge": 2.31, "Si": 3.25, "O": -1.51, "N": -2.02}, "charges_of_unlike_sites_e": {"N1": -1.9, "N2": -2.15}, "mean_basin_volumes_Å3": {"Ge": 8.2, "Si": 3.1, "O": 18.3, "N": 17.0}}, "ground_state": {"method": "r²SCAN", "program": "our DFT code", "energy_above_hull_meV_per_atom": 50, "magnetic_order": "none"}, "run_times": {"this_property": ["Our DFT code, r²SCAN single point with Bader charges (10 atoms, 300 k-points): 25 s on 4 vCPUs (AMD EPYC)."]}}